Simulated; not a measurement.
{"formula": "Y2ScIn2", "space_group": "P4/mbm", "property": "Bader charges", "method": {"name": "r²SCAN, with Bader's analysis of the density", "program": "our DFT code", "known_error": "In our tests on over 100 crystals, our DFT code's and VASP's mean charges of an element differed by 0.01 e in the median, and by about 0.3 e at most, in perchlorates, where our DFT code's match a calculation with all the electrons."}, "notes": ["A Bader charge is not an oxidation state: in a salt it's usually smaller, and in an alloy it also counts how the atoms share the space.", "Our own script averages the atoms' charges, and gives any maximum of the density on a bond between two like atoms of a non-metal or metalloid to those atoms.", "Electrons between the atoms, as in an electride, count as an atom's unless the density has a maximum there."], "values": {"mean_charges_e": {"Y": 1.49, "Sc": 1.04, "In": -2.01}, "mean_basin_volumes_Å3": {"Y": 19.2, "Sc": 19.8, "In": 39.4}}, "structure": {"cell": {"a": 7.876, "c": 4.419}, "sites": [["Y", "4g", 0.1737, 0.6737, 0], ["Sc", "2b", 0, 0, 0.5], ["In", "4h", 0.3707, 0.8707, 0.5]], "relaxed_in": "r²SCAN", "starting_structure": "a calculated one from the Alexandria database"}, "ground_state": {"method": "r²SCAN", "program": "our DFT code", "energy_above_hull_meV_per_atom": 40, "magnetic_order": "none"}, "run_times": {"this_property": ["Our DFT code, r²SCAN single point with Bader charges (10 atoms, 350 k-points): 26 s on 4 vCPUs (AMD EPYC)."]}}